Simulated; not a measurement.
{"formula": "VO(AsO4)", "space_group": "Pnma", "property": "electric field gradients and quadrupole couplings", "method": {"name": "r²SCAN", "program": "dft", "known_error": "In our tests on 74 crystals, 83 quadrupole couplings of various elements lay typically 10% from the measured ones, and within 25% four times in five, though small ones can be far off."}, "notes": ["The gradients are for atoms at rest. Vzz is the tensor's principal value of largest size. A coupling is the size of eQVzz/h, for the isotope's tabulated quadrupole moment Q (Stone, IAEA, INDC(NDS)-0833, 2021). A site's number counts its element's sites in the structure's order.", "The remaining notes are on the crystal's structure and ground state.", "In our tests on thirteen oxides of pentavalent V, the gap in r²SCAN was from 13% narrower than the measured one to 30% wider, and more often wider."], "caution": "Some of these results are doubtful; see the notes after them.", "values": {"sites": {"V": {"Vzz_1e21_V_per_m2": 1.23, "asymmetry": 0.27, "isotope": "51V", "quadrupole_coupling_size_MHz": 1.55, "highest_NQR_line_MHz": 0.33}, "As": {"Vzz_1e21_V_per_m2": -2.95, "asymmetry": 0.94, "Vzz_axis": "along b", "isotope": "75As", "quadrupole_coupling_size_MHz": 22.2, "highest_NQR_line_MHz": 12.6}, "O1": {"Vzz_1e21_V_per_m2": 13.3, "asymmetry": 0.12, "isotope": "17O", "quadrupole_coupling_size_MHz": 8.24, "highest_NQR_line_MHz": 2.47}, "O2": {"Vzz_1e21_V_per_m2": 12.4, "asymmetry": 0.12, "isotope": "17O", "quadrupole_coupling_size_MHz": 7.7, "highest_NQR_line_MHz": 2.3}, "O3": {"Vzz_1e21_V_per_m2": -1.16, "asymmetry": 0.75, "isotope": "17O", "quadrupole_coupling_size_MHz": 0.72, "highest_NQR_line_MHz": 0.198}, "O4": {"Vzz_1e21_V_per_m2": 13.6, "asymmetry": 0.27, "isotope": "17O", "quadrupole_coupling_size_MHz": 8.43, "highest_NQR_line_MHz": 2.49}}}, "structure": {"cell": {"a": 7.816, "b": 6.336, "c": 7.323}, "sites": [["V", "4c", 0.1714, 0.25, 0.2366], ["As", "4c", 0.3806, 0.25, 0.6187], ["O", "4c", 0.0632, 0.25, 0.0027], ["O", "4c", 0.2018, 0.25, 0.4874], ["O", "4c", 0.3625, 0.25, 0.1695], ["O", "8d", 0.1204, 0.54, 0.2575]], "relaxed_in": "r²SCAN", "starting_structure": "a calculated one from the Materials Cloud three-dimensional crystals database, as copied in the data set Massive Atomic Diversity"}, "ground_state": {"method": "r²SCAN", "program": "dft", "energy_above_hull_meV_per_atom": 0, "magnetic_order": "none"}, "notes_on_the_results": {"notes": ["By Löwdin's projections, As's p orbital along the axis of Vzz holds 0.66 electrons, and the two across it 0.64 each on average. These counts move charge from anions to cations, so they compare only between sites with like neighbours, and to about 0.03 electron. In our tests an imbalance of under 0.2 electron followed the gradient poorly.", "Where the asymmetry is near 1, Vzz's sign and axis say little."]}, "run_times": {"this_property": ["r²SCAN single point with electric field gradients (28 atoms, 120 k-points): 10 s on 16 vCPUs (AMD EPYC).", "r²SCAN single point (28 atoms, 120 k-points): 12 s on 16 vCPUs (AMD EPYC).", "Together these used 5.9 vCPU-minutes."]}}